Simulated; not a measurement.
{"material": "amorphous Hf₁O₁.₇₁N₀.₁₉ on InGaAs₂", "family": "amorphous insulators on silicon, germanium and other cubic channels", "design": {"channel": "InGaAs2", "host": "Hf", "guest": null, "share": 0.4, "nitrogen": 0.1}, "what": "one periodic stack of amorphous Hf₁O₁.₇₁N₀.₁₉ and InGaAs₂(001), with two interfaces", "formula": "Ga24Hf48In24As40N10O93", "method": "A stack is periodic, with two abrupt interfaces on InGaAs₂(001), and has no native oxide, interlayer, hydrogen or fixed charge. Both of the channel's faces end in Ga and In. The insulator has just enough extra anions to take the electrons of the faces' cut bonds. The channel is an unstrained, ordered cell of eight atoms, and not a random alloy. The insulator was melted and quenched between the faces by the learned potential PET-MAD, with every mass set to 25 u, under restraints that keep the channel whole, its back bonds free of anions, the anions apart and the film unpolarised. Then r²SCAN relaxed it for up to about eight steps at one k-point, with the channel's inner planes held, and lined up the two sides by the potentials at their atoms. The insulator's edges are medians over 6 cells of the glass alone, which PET-MAD quenched and r²SCAN relaxed. They are from PBE0 with 1/ε∞ of exact exchange, in one snapshot of PET-MAD's zero-point and 300 K vibrations. The channel's edges are HSE06's at r²SCAN's lattice, with the valence edge raised as spin–orbit coupling raises r²SCAN's. The code is our DFT code, but for the channel's lattice and spin–orbit shift and the glass's ε∞, which are VASP's.", "check_against_measurements": {"summary": "This method failed its check, against internal photoemission from one group on 12 channels and photoemission from seven groups on silicon. Between channels, a change in the insulator's conduction edge over the channel's valence edge was 0.68 eV off (root mean square), where 0.5 was allowed and predicting no change gives 0.70. A change of insulator was 0.69 eV off for electrons, against 0.64, and 0.87 for holes, against 0.92. Without silica, both were about twice as far off as predicting no change. Against internal photoemission, the conduction edges of insulators other than silica lay 0.5 eV too low on silicon, on average, and 0.5 eV too high on germanium. Barriers for holes were 0.7 eV too high on average, and Al₂O₃'s and HfO₂'s on silicon 0.9 to 2.3 eV too high. Nine of the alloy channels weren't compared, SiGe among them. The channel's gap, which the barrier for electrons subtracts, is unchecked, as are the density, the permittivity and the bonds.", "properties": {}}, "caveats": ["The potential feels no long-range field, and it sets where the ions near the interface end up, and so the interface's dipole. Melting eight pairs again in r²SCAN moved their mean barriers by up to 0.7 eV, and the standard errors leave that out.", "A stack has a gap if r²SCAN gives it over 0.3 eV at its one k-point. The others are averaged in, and the mean is unsound if they are the majority.", "By our own rule, a cell is partly crystallised if its cations' strongest Bragg peak is over half a perfect crystal's. Glassy ones have 0.15 to 0.4 of it, and some lie between.", "The hybrid's gaps of these glasses can miss those of real films by about 2 eV either way. Silica's is 9.9 eV against a measured 8.9 (Afanas'ev and Stesmans, 2000)."], "against_photoemission": "This very pair wasn't compared. In the check's HfO₂ on InGaAs₂, the insulator's conduction edge over the channel's valence edge is within 0.1 eV of one group's measured value, and the barrier for holes is 0.55 eV above what follows from that group's gap of the insulator. Nitrogen moves the valence edge, and this design may miss by another amount.", "this_stack": {"electron_barrier_ev": 2.764, "hole_barrier_ev": 2.011, "r2scan_gap_at_one_k_point_ev": 1.389}, "mean_of_all_stacks": {"electron_barrier_ev": 2.69, "hole_barrier_ev": 2.085, "percent_with_a_gap": 100.0}, "partly_crystallised": false, "strongest_bragg_peak_of_the_cations": 0.234, "mean_atom_of_the_channel_faces": {"bonds_to_insulator_anions": 2.188, "bonds_to_insulator_cations": 0.188, "bonds_along_the_face": 0.0, "share_with_under_four_bonds": 0.062}, "largest_force_left_ev_angstrom": 0.093, "quench_ps": 13.8, "structure_from_learned_potential": {"lattice_angstrom": [[11.782, 0.0, 0.0], [0.0, 11.782, 0.0], [0.0, 0.0, 31.011]], "sites_fractional": [["Ga", 0.9971, 0.0049, 0.4782], ["In", 0.2523, 0.2294, 0.4986], ["Ga", 0.0052, 0.4962, 0.4737], ["In", 0.287, 0.7759, 0.46], ["Ga", 0.506, 0.0062, 0.4729], ["In", 0.725, 0.2463, 0.4876], ["Ga", 0.4693, 0.4408, 0.457], ["In", 0.7766, 0.7832, 0.485], ["As", 0.1259, 0.3618, 0.4335], ["As", 0.3788, 0.1325, 0.4316], ["As", 0.1118, 0.8787, 0.4276], ["As", 0.3928, 0.6138, 0.4232], ["As", 0.627, 0.3565, 0.4218], ["As", 0.8855, 0.1391, 0.431], ["As", 0.6218, 0.871, 0.4304], ["As", 0.8863, 0.6347, 0.4313], ["Ga", 0.0032, 0.2531, 0.3821], ["In", 0.2516, 0.0053, 0.3809], ["Ga", 0.9988, 0.7491, 0.38], ["In", 0.2393, 0.4904, 0.3801], ["Ga", 0.4938, 0.2435, 0.3783], ["In", 0.7564, 0.0051, 0.3828], ["Ga", 0.5106, 0.7527, 0.3791], ["In", 0.7565, 0.5082, 0.3807], ["As", 0.1151, 0.125, 0.3324], ["As", 0.385, 0.375, 0.3324], ["As", 0.1151, 0.625, 0.3324], ["As", 0.385, 0.875, 0.3324], ["As", 0.6151, 0.125, 0.3324], ["As", 0.885, 0.375, 0.3324], ["As", 0.6151, 0.625, 0.3324], ["As", 0.885, 0.875, 0.3324], ["Ga", 0.0, 0.0, 0.2849], ["In", 0.25, 0.25, 0.2849], ["Ga", 0.0, 0.5, 0.2849], ["In", 0.25, 0.75, 0.2849], ["Ga", 0.5, 0.0, 0.2849], ["In", 0.75, 0.25, 0.2849], ["Ga", 0.5, 0.5, 0.2849], ["In", 0.75, 0.75, 0.2849], ["As", 0.1151, 0.375, 0.2374], ["As", 0.385, 0.125, 0.2374], ["As", 0.1151, 0.875, 0.2374], ["As", 0.385, 0.625, 0.2374], ["As", 0.6151, 0.375, 0.2374], ["As", 0.885, 0.125, 0.2374], ["As", 0.6151, 0.875, 0.2374], ["As", 0.885, 0.625, 0.2374], ["Ga", 0.0, 0.25, 0.19], ["In", 0.25, 0.0, 0.19], ["Ga", 0.0, 0.75, 0.19], ["In", 0.25, 0.5, 0.19], ["Ga", 0.5, 0.25, 0.19], ["In", 0.75, 0.0, 0.19], ["Ga", 0.5, 0.75, 0.19], ["In", 0.75, 0.5, 0.19], ["As", 0.1151, 0.125, 0.1425], ["As", 0.385, 0.375, 0.1425], ["As", 0.1151, 0.625, 0.1425], ["As", 0.385, 0.875, 0.1425], ["As", 0.6151, 0.125, 0.1425], ["As", 0.885, 0.375, 0.1425], ["As", 0.6151, 0.625, 0.1425], ["As", 0.885, 0.875, 0.1425], ["Ga", 0.0045, 0.9964, 0.0919], ["In", 0.2489, 0.2476, 0.0955], ["Ga", 0.9935, 0.506, 0.0966], ["In", 0.2443, 0.7592, 0.0917], ["Ga", 0.5034, 0.9973, 0.0953], ["In", 0.7481, 0.251, 0.0966], ["Ga", 0.4961, 0.509, 0.0975], ["In", 0.748, 0.7561, 0.0933], ["As", 0.0968, 0.3685, 0.0522], ["As", 0.3888, 0.1263, 0.0486], ["As", 0.1221, 0.8843, 0.0349], ["As", 0.3919, 0.6337, 0.0474], ["As", 0.6223, 0.3962, 0.0535], ["As", 0.8705, 0.1143, 0.0486], ["As", 0.5995, 0.863, 0.0456], ["As", 0.8879, 0.6311, 0.0438], ["Ga", 0.9469, 0.2702, 0.0077], ["In", 0.2993, 0.9899, 0.9902], ["Ga", 0.0301, 0.7175, 0.9938], ["In", 0.2369, 0.5055, 0.0178], ["Ga", 0.5162, 0.2616, 0.0117], ["In", 0.7178, 0.005, 0.0019], ["Ga", 0.4799, 0.7421, 0.9823], ["In", 0.751, 0.5033, 0.9978], ["O", 0.3303, 0.2151, 0.6557], ["O", 0.2642, 0.1419, 0.9494], ["O", 0.9568, 0.3453, 0.7528], ["Hf", 0.9525, 0.8925, 0.7959], ["Hf", 0.7101, 0.819, 0.6972], ["O", 0.9906, 0.687, 0.9347], ["Hf", 0.9186, 0.7082, 0.8748], ["O", 0.1204, 0.2845, 0.5381], ["O", 0.6392, 0.8282, 0.6331], ["O", 0.0262, 0.949, 0.6587], ["Hf", 0.4942, 0.0463, 0.8092], ["Hf", 0.637, 0.812, 0.8182], ["Hf", 0.2503, 0.6314, 0.665], ["O", 0.0743, 0.5889, 0.5129], ["O", 0.5616, 0.3945, 0.6187], ["O", 0.936, 0.3214, 0.8468], ["Hf", 0.8584, 0.4024, 0.9084], ["O", 0.7447, 0.532, 0.9305], ["N", 0.4974, 0.8824, 0.7897], ["N", 0.504, 0.7603, 0.8719], ["O", 0.5207, 0.2266, 0.8172], ["O", 0.1071, 0.8476, 0.5685], ["O", 0.3671, 0.3162, 0.8822], ["O", 0.6421, 0.6458, 0.697], ["Hf", 0.6134, 0.2025, 0.9306], ["O", 0.2061, 0.0131, 0.6131], ["O", 0.1549, 0.4971, 0.6628], ["O", 0.7976, 0.4957, 0.7637], ["O", 0.094, 0.03, 0.5265], ["O", 0.5748, 0.4299, 0.7888], ["O", 0.2164, 0.5984, 0.7361], ["O", 0.9374, 0.8771, 0.8679], ["O", 0.4721, 0.2217, 0.5823], ["O", 0.301, 0.5855, 0.8951], ["N", 0.4665, 0.6382, 0.7706], ["O", 0.0603, 0.8029, 0.7523], ["Hf", 0.8874, 0.5766, 0.6422], ["N", 0.3935, 0.1025, 0.75], ["Hf", 0.5126, 0.047, 0.7043], ["O", 0.0938, 0.6499, 0.8606], ["O", 0.4884, 0.0924, 0.9112], ["N", 0.5073, 0.3236, 0.9552], ["O", 0.9363, 0.0896, 0.784], ["N", 0.3388, 0.0441, 0.8395], ["O", 0.3153, 0.0943, 0.5469], ["O", 0.7229, 0.0088, 0.687], ["O", 0.2577, 0.4225, 0.9548], ["Hf", 0.0173, 0.1702, 0.8405], ["Hf", 0.8092, 0.3358, 0.7098], ["O", 0.262, 0.9024, 0.7414], ["Hf", 0.4699, 0.8374, 0.6434], ["O", 0.2657, 0.7433, 0.5266], ["O", 0.7419, 0.2476, 0.7605], ["O", 0.2791, 0.7373, 0.8072], ["O", 0.7809, 0.9372, 0.8095], ["Hf", 0.0639, 0.4743, 0.7145], ["Hf", 0.4173, 0.4554, 0.9292], ["O", 0.6951, 0.8659, 0.5458], ["Hf", 0.8367, 0.1054, 0.6438], ["O", 0.8696, 0.9761, 0.5966], ["O", 0.9801, 0.1656, 0.6077], ["O", 0.0998, 0.9544, 0.8154], ["Hf", 0.9843, 0.799, 0.6929], ["Hf", 0.9671, 0.2858, 0.559], ["O", 0.8381, 0.747, 0.6627], ["O", 0.4998, 0.6693, 0.6178], ["Hf", 0.1385, 0.5729, 0.9166], ["Hf", 0.1182, 0.6805, 0.7934], ["O", 0.9442, 0.7208, 0.8098], ["N", 0.1428, 0.1806, 0.7928], ["O", 0.8913, 0.0988, 0.8748], ["Hf", 0.4969, 0.3725, 0.5542], ["O", 0.9012, 0.4097, 0.5084], ["Hf", 0.5993, 0.2239, 0.6295], ["Hf", 0.364, 0.1018, 0.6114], ["O", 0.6981, 0.0012, 0.9328], ["O", 0.3978, 0.3436, 0.7506], ["O", 0.406, 0.3448, 0.4976], ["O", 0.0497, 0.4246, 0.9177], ["O", 0.6978, 0.7576, 0.76], ["Hf", 0.6473, 0.5829, 0.7631], ["O", 0.8542, 0.1767, 0.5315], ["O", 0.0571, 0.5231, 0.7821], ["Hf", 0.7936, 0.9684, 0.8764], ["Hf", 0.3977, 0.6708, 0.5617], ["O", 0.724, 0.5748, 0.6129], ["O", 0.8637, 0.3738, 0.9754], ["O", 0.7087, 0.1207, 0.5973], ["Hf", 0.2996, 0.2258, 0.7172], ["Hf", 0.5657, 0.5285, 0.6592], ["O", 0.8754, 0.5329, 0.8627], ["O", 0.9211, 0.4344, 0.6779], ["Hf", 0.9159, 0.4551, 0.8051], ["O", 0.7341, 0.292, 0.9018], ["O", 0.6543, 0.6351, 0.8274], ["Hf", 0.4505, 0.3818, 0.8301], ["N", 0.8922, 0.163, 0.704], ["Hf", 0.3911, 0.6499, 0.8427], ["O", 0.3732, 0.7492, 0.685], ["Hf", 0.7585, 0.0222, 0.5454], ["Hf", 0.7867, 0.4855, 0.5483], ["Hf", 0.6252, 0.6454, 0.899], ["O", 0.2505, 0.6462, 0.6012], ["O", 0.7574, 0.2648, 0.6524], ["O", 0.5222, 0.0616, 0.636], ["O", 0.7787, 0.6531, 0.5354], ["O", 0.1497, 0.2027, 0.8821], ["Hf", 0.1151, 0.6791, 0.5624], ["O", 0.5528, 0.2158, 0.6932], ["O", 0.5377, 0.8741, 0.7055], ["Hf", 0.0421, 0.1948, 0.7392], ["O", 0.5449, 0.6972, 0.5349], ["Hf", 0.0375, 0.9988, 0.591], ["O", 0.6298, 0.0822, 0.5038], ["O", 0.6133, 0.971, 0.8561], ["O", 0.6408, 0.4218, 0.7078], ["O", 0.0262, 0.2063, 0.9642], ["Hf", 0.2006, 0.9435, 0.6798], ["N", 0.6577, 0.381, 0.5313], ["O", 0.9929, 0.6456, 0.6037], ["O", 0.9845, 0.6267, 0.6982], ["O", 0.641, 0.1653, 0.9918], ["O", 0.382, 0.8664, 0.5871], ["O", 0.8952, 0.4233, 0.5921], ["O", 0.8714, 0.9344, 0.5029], ["O", 0.1678, 0.0933, 0.7118], ["O", 0.1563, 0.6272, 0.979], ["Hf", 0.3977, 0.7952, 0.7509], ["O", 0.3644, 0.9765, 0.6666], ["O", 0.1569, 0.3227, 0.7193], ["N", 0.4104, 0.8777, 0.9594], ["O", 0.4028, 0.5086, 0.5584], ["Hf", 0.7911, 0.0698, 0.7465], ["O", 0.3291, 0.4905, 0.8131], ["O", 0.1525, 0.7763, 0.6714], ["Hf", 0.3355, 0.1487, 0.89], ["Hf", 0.2315, 0.0331, 0.7877], ["O", 0.5007, 0.594, 0.951], ["O", 0.6167, 0.7736, 0.9474], ["Hf", 0.5742, 0.2764, 0.7547], ["O", 0.8686, 0.8969, 0.7317], ["O", 0.3734, 0.9181, 0.4931], ["Hf", 0.661, 0.7249, 0.5789], ["Hf", 0.5364, 0.9014, 0.9141], ["O", 0.5055, 0.5034, 0.8728], ["O", 0.4035, 0.5249, 0.6829], ["Hf", 0.2621, 0.9304, 0.5445], ["Hf", 0.1495, 0.2804, 0.938], ["O", 0.6158, 0.0805, 0.7586], ["Hf", 0.3642, 0.5159, 0.7481], ["O", 0.7503, 0.7722, 0.88]]}, "structure_after_r2scan": {"lattice_angstrom": [[11.782, 0.0, 0.0], [0.0, 11.782, 0.0], [0.0, 0.0, 31.011]], "sites_fractional": [["Ga", 0.9958, 0.0021, 0.4774], ["In", 0.2505, 0.2262, 0.4978], ["Ga", 0.0034, 0.4936, 0.4731], ["In", 0.2843, 0.7731, 0.4595], ["Ga", 0.5028, 0.003, 0.4715], ["In", 0.7218, 0.2432, 0.4857], ["Ga", 0.4701, 0.4405, 0.4585], ["In", 0.7747, 0.7787, 0.4841], ["As", 0.1238, 0.3582, 0.4332], ["As", 0.3777, 0.1324, 0.4309], ["As", 0.1102, 0.8755, 0.4269], ["As", 0.3927, 0.6123, 0.4236], ["As", 0.6244, 0.3553, 0.4208], ["As", 0.8849, 0.1387, 0.4308], ["As", 0.6199, 0.8667, 0.4299], ["As", 0.8864, 0.6336, 0.4307], ["Ga", 0.0019, 0.2519, 0.3816], ["In", 0.2505, 0.004, 0.3812], ["Ga", 0.9978, 0.7476, 0.3795], ["In", 0.2386, 0.4891, 0.3808], ["Ga", 0.4922, 0.2426, 0.3779], ["In", 0.7546, 0.0033, 0.3835], ["Ga", 0.509, 0.7509, 0.3792], ["In", 0.7553, 0.5071, 0.3812], ["As", 0.1151, 0.125, 0.3324], ["As", 0.385, 0.375, 0.3324], ["As", 0.1151, 0.625, 0.3324], ["As", 0.385, 0.875, 0.3324], ["As", 0.6151, 0.125, 0.3324], ["As", 0.885, 0.375, 0.3324], ["As", 0.6151, 0.625, 0.3324], ["As", 0.885, 0.875, 0.3324], ["Ga", 0.0, 0.0, 0.2849], ["In", 0.25, 0.25, 0.2849], ["Ga", 0.0, 0.5, 0.2849], ["In", 0.25, 0.75, 0.2849], ["Ga", 0.5, 0.0, 0.2849], ["In", 0.75, 0.25, 0.2849], ["Ga", 0.5, 0.5, 0.2849], ["In", 0.75, 0.75, 0.2849], ["As", 0.1151, 0.375, 0.2374], ["As", 0.385, 0.125, 0.2374], ["As", 0.1151, 0.875, 0.2374], ["As", 0.385, 0.625, 0.2374], ["As", 0.6151, 0.375, 0.2374], ["As", 0.885, 0.125, 0.2374], ["As", 0.6151, 0.875, 0.2374], ["As", 0.885, 0.625, 0.2374], ["Ga", 0.0, 0.25, 0.19], ["In", 0.25, 0.0, 0.19], ["Ga", 0.0, 0.75, 0.19], ["In", 0.25, 0.5, 0.19], ["Ga", 0.5, 0.25, 0.19], ["In", 0.75, 0.0, 0.19], ["Ga", 0.5, 0.75, 0.19], ["In", 0.75, 0.5, 0.19], ["As", 0.1151, 0.125, 0.1425], ["As", 0.385, 0.375, 0.1425], ["As", 0.1151, 0.625, 0.1425], ["As", 0.385, 0.875, 0.1425], ["As", 0.6151, 0.125, 0.1425], ["As", 0.885, 0.375, 0.1425], ["As", 0.6151, 0.625, 0.1425], ["As", 0.885, 0.875, 0.1425], ["Ga", 0.0052, 0.9957, 0.0918], ["In", 0.2494, 0.2467, 0.0952], ["Ga", 0.9933, 0.5055, 0.0959], ["In", 0.2446, 0.758, 0.0916], ["Ga", 0.5026, 0.9978, 0.0949], ["In", 0.7491, 0.2496, 0.0962], ["Ga", 0.4971, 0.5076, 0.0972], ["In", 0.7481, 0.7548, 0.0929], ["As", 0.0942, 0.365, 0.0516], ["As", 0.389, 0.1259, 0.0477], ["As", 0.121, 0.8821, 0.0346], ["As", 0.3916, 0.6316, 0.047], ["As", 0.6237, 0.3954, 0.0526], ["As", 0.8716, 0.1124, 0.0479], ["As", 0.5968, 0.8605, 0.0455], ["As", 0.8874, 0.6292, 0.0428], ["Ga", 0.9468, 0.2673, 0.0057], ["In", 0.2961, 0.9884, 0.99], ["Ga", 0.0301, 0.7144, 0.9922], ["In", 0.2348, 0.5028, 0.0175], ["Ga", 0.5177, 0.2601, 0.0112], ["In", 0.7169, 0.0026, 0.0018], ["Ga", 0.4776, 0.7404, 0.9818], ["In", 0.7523, 0.4993, 0.9958], ["O", 0.3272, 0.2074, 0.6528], ["O", 0.2617, 0.1379, 0.9488], ["O", 0.9506, 0.341, 0.7498], ["Hf", 0.951, 0.8954, 0.7973], ["Hf", 0.7073, 0.8177, 0.6963], ["O", 0.9913, 0.6832, 0.9333], ["Hf", 0.9154, 0.7012, 0.8738], ["O", 0.1177, 0.2829, 0.5362], ["O", 0.638, 0.8247, 0.6318], ["O", 0.0227, 0.9424, 0.658], ["Hf", 0.4955, 0.0455, 0.8099], ["Hf", 0.6337, 0.8101, 0.8177], ["Hf", 0.249, 0.628, 0.665], ["O", 0.0747, 0.5868, 0.5117], ["O", 0.5548, 0.3901, 0.6171], ["O", 0.9346, 0.3118, 0.846], ["Hf", 0.8586, 0.3958, 0.9059], ["O", 0.7456, 0.5305, 0.9286], ["N", 0.496, 0.8843, 0.7883], ["N", 0.5024, 0.7586, 0.8708], ["O", 0.5198, 0.229, 0.815], ["O", 0.1018, 0.8416, 0.5669], ["O", 0.3647, 0.3158, 0.8823], ["O", 0.6417, 0.6422, 0.6961], ["Hf", 0.6131, 0.1983, 0.9306], ["O", 0.2025, 0.0064, 0.612], ["O", 0.1461, 0.4998, 0.6608], ["O", 0.7889, 0.4887, 0.7647], ["O", 0.0909, 0.0254, 0.5258], ["O", 0.5556, 0.4337, 0.7825], ["O", 0.2162, 0.5905, 0.7359], ["O", 0.9363, 0.8704, 0.868], ["O", 0.4691, 0.2142, 0.58], ["O", 0.2997, 0.5804, 0.8938], ["N", 0.4619, 0.6417, 0.7708], ["O", 0.0609, 0.8088, 0.7542], ["Hf", 0.882, 0.5798, 0.6426], ["N", 0.3891, 0.1048, 0.7483], ["Hf", 0.5063, 0.0446, 0.7036], ["O", 0.0903, 0.642, 0.8593], ["O", 0.4871, 0.0916, 0.9094], ["N", 0.5068, 0.3206, 0.9543], ["O", 0.9314, 0.0878, 0.7811], ["N", 0.3375, 0.046, 0.838], ["O", 0.3092, 0.0916, 0.5446], ["O", 0.7214, 0.004, 0.6853], ["O", 0.2568, 0.4189, 0.9551], ["Hf", 0.0231, 0.1567, 0.8384], ["Hf", 0.8023, 0.3319, 0.7068], ["O", 0.2606, 0.9016, 0.7415], ["Hf", 0.4684, 0.8392, 0.6412], ["O", 0.2636, 0.7409, 0.5257], ["O", 0.7327, 0.2467, 0.7573], ["O", 0.2713, 0.734, 0.8077], ["O", 0.7789, 0.9314, 0.8102], ["Hf", 0.0584, 0.4701, 0.713], ["Hf", 0.416, 0.4541, 0.93], ["O", 0.6955, 0.8615, 0.5439], ["Hf", 0.8318, 0.1016, 0.6415], ["O", 0.8665, 0.9722, 0.5944], ["O", 0.9769, 0.1601, 0.6061], ["O", 0.0904, 0.9772, 0.8193], ["Hf", 0.9812, 0.7979, 0.6949], ["Hf", 0.9647, 0.2806, 0.5576], ["O", 0.8371, 0.7475, 0.6623], ["O", 0.4971, 0.6691, 0.6157], ["Hf", 0.1377, 0.5695, 0.9157], ["Hf", 0.1122, 0.6745, 0.7929], ["O", 0.9431, 0.721, 0.8092], ["N", 0.1429, 0.1843, 0.7888], ["O", 0.8902, 0.0907, 0.8719], ["Hf", 0.4944, 0.3667, 0.5532], ["O", 0.8973, 0.4077, 0.5064], ["Hf", 0.5946, 0.2176, 0.6274], ["Hf", 0.3617, 0.0928, 0.6091], ["O", 0.6958, 0.9993, 0.9327], ["O", 0.392, 0.3416, 0.7403], ["O", 0.4045, 0.3388, 0.496], ["O", 0.0496, 0.4213, 0.9164], ["O", 0.6936, 0.757, 0.7592], ["Hf", 0.6457, 0.5842, 0.7629], ["O", 0.8511, 0.1733, 0.5294], ["O", 0.0498, 0.5181, 0.7806], ["Hf", 0.7923, 0.9624, 0.8767], ["Hf", 0.3955, 0.6669, 0.5604], ["O", 0.7198, 0.5716, 0.6122], ["O", 0.8622, 0.3693, 0.9731], ["O", 0.7036, 0.115, 0.5947], ["Hf", 0.2901, 0.2229, 0.7135], ["Hf", 0.5653, 0.5257, 0.6576], ["O", 0.8735, 0.5258, 0.8602], ["O", 0.9129, 0.4358, 0.6767], ["Hf", 0.9119, 0.4423, 0.8037], ["O", 0.7298, 0.289, 0.9001], ["O", 0.6521, 0.6319, 0.8267], ["Hf", 0.4568, 0.3823, 0.833], ["N", 0.8849, 0.1611, 0.7014], ["Hf", 0.3879, 0.6496, 0.8408], ["O", 0.3676, 0.7542, 0.6827], ["Hf", 0.7563, 0.0188, 0.5432], ["Hf", 0.7842, 0.4799, 0.5474], ["Hf", 0.6234, 0.6431, 0.8991], ["O", 0.25, 0.6432, 0.6008], ["O", 0.7528, 0.2605, 0.6491], ["O", 0.52, 0.0529, 0.6344], ["O", 0.773, 0.6467, 0.5337], ["O", 0.1507, 0.2001, 0.8805], ["Hf", 0.1131, 0.6739, 0.5623], ["O", 0.5528, 0.2087, 0.6908], ["O", 0.5352, 0.8714, 0.7042], ["Hf", 0.0357, 0.1904, 0.7363], ["O", 0.5404, 0.7009, 0.533], ["Hf", 0.0346, 0.9922, 0.5911], ["O", 0.6273, 0.0776, 0.5015], ["O", 0.6107, 0.9686, 0.8556], ["O", 0.6375, 0.4174, 0.7035], ["O", 0.023, 0.2035, 0.9613], ["Hf", 0.1993, 0.9372, 0.6794], ["N", 0.6533, 0.3773, 0.5292], ["O", 0.9865, 0.6381, 0.6015], ["O", 0.9792, 0.6261, 0.6993], ["O", 0.6403, 0.1625, 0.992], ["O", 0.3799, 0.874, 0.5857], ["O", 0.8906, 0.4135, 0.5904], ["O", 0.8687, 0.9309, 0.5], ["O", 0.1603, 0.0863, 0.7097], ["O", 0.1563, 0.6247, 0.9784], ["Hf", 0.3987, 0.7964, 0.7487], ["O", 0.3612, 0.9748, 0.6661], ["O", 0.1451, 0.3164, 0.7126], ["N", 0.4064, 0.876, 0.9586], ["O", 0.4041, 0.507, 0.5531], ["Hf", 0.786, 0.0694, 0.7444], ["O", 0.3342, 0.4836, 0.8127], ["O", 0.1475, 0.7703, 0.6721], ["Hf", 0.3328, 0.1482, 0.8895], ["Hf", 0.2314, 0.0356, 0.7863], ["O", 0.4983, 0.5927, 0.9517], ["O", 0.6135, 0.7723, 0.9468], ["Hf", 0.5637, 0.2748, 0.7515], ["O", 0.8641, 0.8949, 0.732], ["O", 0.3678, 0.9168, 0.4909], ["Hf", 0.6572, 0.7223, 0.5771], ["Hf", 0.5324, 0.8988, 0.9135], ["O", 0.5111, 0.5011, 0.8744], ["O", 0.4031, 0.5301, 0.682], ["Hf", 0.2561, 0.9279, 0.5426], ["Hf", 0.148, 0.2778, 0.9367], ["O", 0.6113, 0.0768, 0.7574], ["Hf", 0.3665, 0.5119, 0.7478], ["O", 0.7484, 0.7671, 0.8796]]}, "definitions": "The barrier for holes is the channel's valence edge less the insulator's, and that for electrons is the insulator's conduction edge less the channel's. By our own rule, the glass's valence edge passes over one filled level for every 20 anions, which in oxides usually puts it 0.2 to 0.7 eV under the highest, and with nitrogen can put it further. Its conduction edge passes over up to as many empty levels that are spread over fewer than ten atoms.", "run_times": ["r²SCAN and HSE06 on the channel's crystal in our DFT code (8 atoms): 279 s on 16 vCPUs (AMD EPYC).", "melt, quench and vibrations of the glass with PET-MAD, 6 runs (99 atoms): 1,754 to 2,446 s each on 4 vCPUs (AMD EPYC).", "r²SCAN relaxation of the glass in our DFT code, 6 runs (99 atoms): 129 to 827 s each on 16 vCPUs (AMD EPYC, Intel Xeon).", "levels of the glass in our DFT code, once with HSE06 and twice with dielectric-dependent PBE0, 6 runs (99 atoms): 423 to 873 s each on 16 vCPUs (AMD EPYC, Intel Xeon).", "melt and quench of the insulator on the channel with PET-MAD, 10 runs (239 atoms): 959 to 1,189 s each on 16 vCPUs (AMD EPYC, Intel Xeon).", "r²SCAN relaxation of the stack in our DFT code, 10 runs (239 atoms): 386 to 978 s each on 16 vCPUs (AMD EPYC, Intel Xeon)."]}